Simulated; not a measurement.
{"series": "Binding of Cl⁻, to give M(II) with 1 × chloride, at a net charge of +1", "what_changes": "the element M", "about": "These values are gathered from the members' own records, and the series may have further members that aren't given here. A pair of members is compared in the methods that have both. The methods disagree on it if two put it in opposite orders, each by more than any stated margin, and it's otherwise too close to tell if one is within that margin. Signs are counted likewise. A percentage is null where the mean size is within the margin. Agreement between methods doesn't show that they're right.", "quantities": [{"quantity": "log₁₀ K of binding, with 12 outer waters", "methods_and_checks": ["Single points in def2-TZVPD and SMD water, with any CCSD(T) in a local approximation (DLPNO) and near its basis limit, on B3LYP-D4's structures and vibrations of the lowest forms that a learned potential proposed, at 25 °C. Any CCSD(T) has ωB97M-V's outer waters. All methods share their arrangements, which scatter by about 6 kJ/mol a solute, so small differences between members may be chance. Against 553 binding constants that were measured, or follow from measured constants, ωB97M-V's values with 12 outer waters were 2.5 powers of ten off on average (50% of their mean size), with a mean error of +1.8. The other methods' average misses were: PBE0-D3(BJ) 3.3, r²SCAN-D4 2.9, CCSD(T) 2.5 (on 131). Between like-charged cases that differ only in the ion or the ligand, the 2741 changes were off by 67% of their measured mean size, and 92% of the 1754 of a power of ten or more had the right sign. Within one oxidation state, the 2708 changes were off by 67% of their measured mean size, and 92% of the 1736 of a power of ten or more had the right sign. The check of ωB97M-V, whose marks were 2 powers of ten, 50% and 85%, was missed."], "members": [{"member": "Mg", "note": "[Mg(H₂O)₆]²⁺ + Cl⁻ ⇌ [MgCl(H₂O)₅]⁺ + H₂O.", "ωB97M-V": -1.8, "PBE0-D3(BJ)": -2.2, "r²SCAN-D4": -2.7}, {"member": "Ca", "note": "[Ca(H₂O)₈]²⁺ + Cl⁻ ⇌ [CaCl(H₂O)₆]⁺ + 2 H₂O.", "ωB97M-V": -1.3, "PBE0-D3(BJ)": 0.3, "r²SCAN-D4": -1.3}, {"member": "Mn", "note": "[Mn(H₂O)₆]²⁺ + Cl⁻ ⇌ [MnCl(H₂O)₅]⁺ + H₂O.", "ωB97M-V": -0.6, "PBE0-D3(BJ)": -0.3, "r²SCAN-D4": -0.3}, {"member": "Fe", "note": "[Fe(H₂O)₆]²⁺ + Cl⁻ ⇌ [FeCl(H₂O)₅]⁺ + H₂O.", "ωB97M-V": -0.9, "PBE0-D3(BJ)": -0.7, "r²SCAN-D4": -0.7}, {"member": "Co", "note": "[Co(H₂O)₆]²⁺ + Cl⁻ ⇌ [CoCl(H₂O)₅]⁺ + H₂O.", "ωB97M-V": 1.1, "PBE0-D3(BJ)": 1.4, "r²SCAN-D4": 1.3}, {"member": "Ni", "note": "[Ni(H₂O)₆]²⁺ + Cl⁻ ⇌ [NiCl(H₂O)₅]⁺ + H₂O.", "ωB97M-V": 0.4, "PBE0-D3(BJ)": 0.1, "r²SCAN-D4": -0.2}, {"member": "Zn", "note": "[Zn(H₂O)₆]²⁺ + Cl⁻ ⇌ [ZnCl(H₂O)₅]⁺ + H₂O.", "ωB97M-V": 0.3, "PBE0-D3(BJ)": 1.0, "r²SCAN-D4": 0.5, "CCSD(T)": 1.2}, {"member": "Ge", "note": "[Ge(H₂O)₄]²⁺ + Cl⁻ ⇌ [GeCl(H₂O)₂]⁺ + 2 H₂O.", "ωB97M-V": 3.5, "PBE0-D3(BJ)": 4.7, "r²SCAN-D4": 3.7}, {"member": "Sr", "note": "[Sr(H₂O)₉]²⁺ + Cl⁻ ⇌ [SrCl(H₂O)₇]⁺ + 2 H₂O.", "ωB97M-V": -1.6, "PBE0-D3(BJ)": 0.4, "r²SCAN-D4": -1.2}, {"member": "Pd", "note": "[Pd(H₂O)₄]²⁺ + Cl⁻ ⇌ [PdCl(H₂O)₃]⁺ + H₂O. Its record lists a doubt.", "ωB97M-V": 5.0, "PBE0-D3(BJ)": 5.1, "r²SCAN-D4": 5.0, "CCSD(T)": 7.9}, {"member": "Cd", "note": "[Cd(H₂O)₇]²⁺ + Cl⁻ ⇌ [CdCl(H₂O)₅]⁺ + 2 H₂O.", "ωB97M-V": 3.5, "PBE0-D3(BJ)": 5.1, "r²SCAN-D4": 3.5, "CCSD(T)": 5.6}, {"member": "Sn", "note": "[Sn(H₂O)₅]²⁺ + Cl⁻ ⇌ [SnCl(H₂O)₃]⁺ + 2 H₂O.", "ωB97M-V": 0.3, "PBE0-D3(BJ)": 1.9, "r²SCAN-D4": 0.8, "CCSD(T)": 2.9}, {"member": "Ba", "note": "[Ba(H₂O)₉]²⁺ + Cl⁻ ⇌ [BaCl(H₂O)₇]⁺ + 2 H₂O. Its record lists a doubt.", "ωB97M-V": -2.2, "PBE0-D3(BJ)": -0.6, "r²SCAN-D4": -1.9}, {"member": "Pt", "note": "[Pt(H₂O)₄]²⁺ + Cl⁻ ⇌ [PtCl(H₂O)₃]⁺ + H₂O.", "ωB97M-V": 5.7, "PBE0-D3(BJ)": 6.4, "r²SCAN-D4": 5.6, "CCSD(T)": 8.1}, {"member": "Pb", "note": "[Pb(H₂O)₆]²⁺ + Cl⁻ ⇌ [PbCl(H₂O)₃]⁺ + 3 H₂O.", "ωB97M-V": 2.3, "PBE0-D3(BJ)": 3.3, "r²SCAN-D4": 3.1}], "agreement": {"margin": 0.5, "all methods": {"on_each_member's_sign": {"agree": 9, "disagree": 0, "too_close_to_tell": 6}, "on_each_pair's_order": {"agree": 80, "disagree": 4, "too_close_to_tell": 21}}, "PBE0-D3(BJ) against ωB97M-V": {"on_each_member's_sign": {"agree": 9, "disagree": 0, "too_close_to_tell": 6}, "on_each_pair's_order": {"agree": 83, "disagree": 3, "too_close_to_tell": 19}, "mean_difference": 0.813, "mean_absolute_difference_as_percent_of_the_mean_size": 44.6, "mean_absolute_difference_in_changes_between_members_as_percent_of_their_mean_size": 30.7}, "r²SCAN-D4 against ωB97M-V": {"on_each_member's_sign": {"agree": 11, "disagree": 0, "too_close_to_tell": 4}, "on_each_pair's_order": {"agree": 90, "disagree": 0, "too_close_to_tell": 15}, "mean_difference": 0.1, "mean_absolute_difference_as_percent_of_the_mean_size": 15.4, "mean_absolute_difference_in_changes_between_members_as_percent_of_their_mean_size": 15.3}, "CCSD(T) against ωB97M-V": {"on_each_member's_sign": {"agree": 3, "disagree": 0, "too_close_to_tell": 2}, "on_each_pair's_order": {"agree": 8, "disagree": 0, "too_close_to_tell": 2}, "mean_difference": 2.18, "mean_absolute_difference_as_percent_of_the_mean_size": 73.6, "mean_absolute_difference_in_changes_between_members_as_percent_of_their_mean_size": 29.0}}}, {"quantity": "log₁₀ K of binding, with no outer waters", "methods_and_checks": ["Single points in def2-TZVPD and SMD water, with any CCSD(T) in a local approximation (DLPNO) and near its basis limit, on B3LYP-D4's structures and vibrations of the lowest forms that a learned potential proposed, at 25 °C. Each species' form was chosen by ωB97M-V, allowing for outer waters, and so needn't be its lowest without them, or in another method. Against 553 binding constants that were measured, or follow from measured constants, ωB97M-V's values with no outer waters were 9.3 powers of ten off on average (185% of their mean size), with a mean error of +9.3. The other methods' average misses were: PBE0-D3(BJ) 10.0, r²SCAN-D4 10.1, LC-ωPBE-D3(BJ) 10.4, CCSD(T) 9.1 (on 188). Between like-charged cases that differ only in the ion or the ligand, the 2741 changes were off by 121% of their measured mean size, and 93% of the 1754 of a power of ten or more had the right sign. Within one oxidation state, the 2708 changes were off by 120% of their measured mean size, and 93% of the 1736 of a power of ten or more had the right sign. The check of ωB97M-V, whose marks were 2 powers of ten, 50% and 85%, was missed."], "members": [{"member": "Mg", "note": "[Mg(H₂O)₆]²⁺ + Cl⁻ ⇌ [MgCl(H₂O)₅]⁺ + H₂O.", "ωB97M-V": 4.7, "PBE0-D3(BJ)": 5.0, "r²SCAN-D4": 4.9, "LC-ωPBE-D3(BJ)": 5.3}, {"member": "Ca", "note": "[Ca(H₂O)₉]²⁺ + Cl⁻ ⇌ [CaCl(H₂O)₆]⁺ + 3 H₂O.", "ωB97M-V": 7.7, "PBE0-D3(BJ)": 8.7, "r²SCAN-D4": 7.4, "LC-ωPBE-D3(BJ)": 9.7}, {"member": "Mn", "note": "[Mn(H₂O)₆]²⁺ + Cl⁻ ⇌ [MnCl(H₂O)₅]⁺ + H₂O.", "ωB97M-V": 8.4, "PBE0-D3(BJ)": 8.7, "r²SCAN-D4": 9.1, "LC-ωPBE-D3(BJ)": 8.9}, {"member": "Fe", "note": "[Fe(H₂O)₆]²⁺ + Cl⁻ ⇌ [FeCl(H₂O)₅]⁺ + H₂O.", "ωB97M-V": 7.8, "PBE0-D3(BJ)": 8.2, "r²SCAN-D4": 8.8, "LC-ωPBE-D3(BJ)": 8.3}, {"member": "Co", "note": "[Co(H₂O)₆]²⁺ + Cl⁻ ⇌ [CoCl(H₂O)₅]⁺ + H₂O.", "ωB97M-V": 7.4, "PBE0-D3(BJ)": 7.8, "r²SCAN-D4": 8.2, "LC-ωPBE-D3(BJ)": 8.0}, {"member": "Ni", "note": "[Ni(H₂O)₆]²⁺ + Cl⁻ ⇌ [NiCl(H₂O)₅]⁺ + H₂O.", "ωB97M-V": 8.8, "PBE0-D3(BJ)": 9.4, "r²SCAN-D4": 9.6, "LC-ωPBE-D3(BJ)": 9.5}, {"member": "Zn", "note": "[Zn(H₂O)₆]²⁺ + Cl⁻ ⇌ [ZnCl(H₂O)₅]⁺ + H₂O.", "ωB97M-V": 8.2, "PBE0-D3(BJ)": 8.6, "r²SCAN-D4": 8.6, "LC-ωPBE-D3(BJ)": 8.7, "CCSD(T)": 9.1}, {"member": "Ge", "note": "[Ge(H₂O)₄]²⁺ + Cl⁻ ⇌ [GeCl(H₂O)₂]⁺ + 2 H₂O.", "ωB97M-V": 14.5, "PBE0-D3(BJ)": 16.1, "r²SCAN-D4": 15.5, "LC-ωPBE-D3(BJ)": 16.2, "CCSD(T)": 17.5}, {"member": "Sr", "note": "[Sr(H₂O)₉]²⁺ + Cl⁻ ⇌ [SrCl(H₂O)₇]⁺ + 2 H₂O.", "ωB97M-V": 4.2, "PBE0-D3(BJ)": 5.4, "r²SCAN-D4": 4.5, "LC-ωPBE-D3(BJ)": 5.3}, {"member": "Pd", "note": "[Pd(H₂O)₄]²⁺ + Cl⁻ ⇌ [PdCl(H₂O)₃]⁺ + H₂O. Its record lists a doubt.", "ωB97M-V": 16.5, "PBE0-D3(BJ)": 18.0, "r²SCAN-D4": 18.3, "LC-ωPBE-D3(BJ)": 17.0, "CCSD(T)": 19.5}, {"member": "Cd", "note": "[Cd(H₂O)₇]²⁺ + Cl⁻ ⇌ [CdCl(H₂O)₅]⁺ + 2 H₂O.", "ωB97M-V": 10.9, "PBE0-D3(BJ)": 12.4, "r²SCAN-D4": 11.1, "LC-ωPBE-D3(BJ)": 12.4, "CCSD(T)": 13.0}, {"member": "Sn", "note": "[Sn(H₂O)₅]²⁺ + Cl⁻ ⇌ [SnCl(H₂O)₃]⁺ + 2 H₂O.", "ωB97M-V": 13.0, "PBE0-D3(BJ)": 14.1, "r²SCAN-D4": 13.5, "LC-ωPBE-D3(BJ)": 14.4, "CCSD(T)": 15.7}, {"member": "Ba", "note": "[Ba(H₂O)₉]²⁺ + Cl⁻ ⇌ [BaCl(H₂O)₇]⁺ + 2 H₂O. Its record lists a doubt.", "ωB97M-V": 5.2, "PBE0-D3(BJ)": 6.2, "r²SCAN-D4": 5.6, "LC-ωPBE-D3(BJ)": 5.9}, {"member": "Pt", "note": "[Pt(H₂O)₄]²⁺ + Cl⁻ ⇌ [PtCl(H₂O)₃]⁺ + H₂O.", "ωB97M-V": 17.0, "PBE0-D3(BJ)": 18.4, "r²SCAN-D4": 18.5, "LC-ωPBE-D3(BJ)": 17.5, "CCSD(T)": 19.4}, {"member": "Pb", "note": "[Pb(H₂O)₆]²⁺ + Cl⁻ ⇌ [PbCl(H₂O)₃]⁺ + 3 H₂O.", "ωB97M-V": 10.3, "PBE0-D3(BJ)": 11.6, "r²SCAN-D4": 10.5, "LC-ωPBE-D3(BJ)": 11.7, "CCSD(T)": 13.0}], "agreement": {"margin": 0.5, "all methods": {"on_each_member's_sign": {"agree": 15, "disagree": 0}, "on_each_pair's_order": {"agree": 90, "disagree": 4, "too_close_to_tell": 11}}, "PBE0-D3(BJ) against ωB97M-V": {"on_each_member's_sign": {"agree": 15, "disagree": 0}, "on_each_pair's_order": {"agree": 93, "disagree": 0, "too_close_to_tell": 12}, "mean_difference": 0.933, "mean_absolute_difference_as_percent_of_the_mean_size": 9.7, "mean_absolute_difference_in_changes_between_members_as_percent_of_their_mean_size": 12.2}, "r²SCAN-D4 against ωB97M-V": {"on_each_member's_sign": {"agree": 15, "disagree": 0}, "on_each_pair's_order": {"agree": 93, "disagree": 0, "too_close_to_tell": 12}, "mean_difference": 0.633, "mean_absolute_difference_as_percent_of_the_mean_size": 7.0, "mean_absolute_difference_in_changes_between_members_as_percent_of_their_mean_size": 13.2}, "LC-ωPBE-D3(BJ) against ωB97M-V": {"on_each_member's_sign": {"agree": 15, "disagree": 0}, "on_each_pair's_order": {"agree": 93, "disagree": 1, "too_close_to_tell": 11}, "mean_difference": 0.947, "mean_absolute_difference_as_percent_of_the_mean_size": 9.8, "mean_absolute_difference_in_changes_between_members_as_percent_of_their_mean_size": 12.3}, "CCSD(T) against ωB97M-V": {"on_each_member's_sign": {"agree": 7, "disagree": 0}, "on_each_pair's_order": {"agree": 19, "disagree": 0, "too_close_to_tell": 2}, "mean_difference": 2.4, "mean_absolute_difference_as_percent_of_the_mean_size": 18.6, "mean_absolute_difference_in_changes_between_members_as_percent_of_their_mean_size": 19.8}}}, {"quantity": "the product's shortest bond from the centre to that ligand, in Å", "methods_and_checks": ["B3LYP-D4 in C-PCM water, with no outer waters. Each species' form was chosen by ωB97M-V, allowing for outer waters, and so needn't be its lowest without them, or in another method."], "members": [{"member": "Mg", "note": "In [MgCl(H₂O)₅]⁺.", "B3LYP-D4": 2.43}, {"member": "Ca", "note": "In [CaCl(H₂O)₆]⁺.", "B3LYP-D4": 2.69}, {"member": "Mn", "note": "In [MnCl(H₂O)₅]⁺.", "B3LYP-D4": 2.417}, {"member": "Fe", "note": "In [FeCl(H₂O)₅]⁺.", "B3LYP-D4": 2.354}, {"member": "Co", "note": "In [CoCl(H₂O)₅]⁺.", "B3LYP-D4": 2.375}, {"member": "Ni", "note": "In [NiCl(H₂O)₅]⁺.", "B3LYP-D4": 2.362}, {"member": "Zn", "note": "In [ZnCl(H₂O)₅]⁺.", "B3LYP-D4": 2.331}, {"member": "Ge", "note": "In [GeCl(H₂O)₂]⁺.", "B3LYP-D4": 2.263}, {"member": "Sr", "note": "In [SrCl(H₂O)₇]⁺.", "B3LYP-D4": 3.034}, {"member": "Pd", "note": "In [PdCl(H₂O)₃]⁺.", "B3LYP-D4": 2.281}, {"member": "Cd", "note": "In [CdCl(H₂O)₅]⁺.", "B3LYP-D4": 2.485}, {"member": "Sn", "note": "In [SnCl(H₂O)₃]⁺.", "B3LYP-D4": 2.499}, {"member": "Ba", "note": "In [BaCl(H₂O)₇]⁺.", "B3LYP-D4": 3.202}, {"member": "Pt", "note": "In [PtCl(H₂O)₃]⁺.", "B3LYP-D4": 2.29}, {"member": "Pb", "note": "In [PbCl(H₂O)₃]⁺.", "B3LYP-D4": 2.64}]}]}